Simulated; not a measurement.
{"formula": "Gd2CoSi2", "space_group": "C2/m", "property": "electric field gradients and quadrupole couplings", "method": {"name": "r²SCAN", "program": "dft", "known_error": "In our tests on 74 crystals, none a known magnet or with a U, 83 quadrupole couplings lay typically 10% from the measured ones, but small ones can be far off, and in four salts with nearly degenerate d orbitals Fe's Mössbauer splittings were mostly 1.6 to 3 times too large."}, "notes": ["The gradients are for atoms at rest. Vzz is the tensor's principal value of largest size. A coupling is the size of eQVzz/h, for the isotope's tabulated quadrupole moment Q (Stone, IAEA, INDC(NDS)-0833, 2021). A site's number counts its element's sites in the structure's order.", "Spin–orbit coupling is left out, which can move the gradients at and beside Gd. In our tests it moved some heavy elements' by next to nothing, and Bi's in Bi₂Se₃ by over half.", "The gradient at Gd1 and Gd2 is less sure than the known error says: in our tests on three metals, Gd's was 0.4 to 1.6 times the measured one.", "The gradients are those of the magnetic state, whose order, uneven filling of the orbitals or slight distortion can give a site a gradient or an asymmetry that the structure's symmetry forbids. Where it makes a site's atoms differ, the largest is given. An NQR line leaves out the hyperfine field of that order, which would split it.", "The remaining notes are on the crystal's structure and ground state.", "r²SCAN puts the magnetic metals Cr, Fe and Co too low in energy beside many of their compounds, so one that has been made can seem unstable, most of all where that element is among its competing phases.", "r²SCAN can give a metal moments that are too large, or that the real one lacks, and can choose the wrong order."], "caution": "Some of these results are doubtful; see the notes after them.", "structure": {"cell": {"a": 10.513, "b": 4.173, "c": 10.127, "beta": 119.47}, "sites": [["Gd", "4i", 0.0001, 0, 0.1737], ["Gd", "4i", 0.1891, 0, 0.6005], ["Co", "4i", 0.2728, 0, 0.1237], ["Si", "4i", 0.3458, 0, 0.9356], ["Si", "4i", 0.5017, 0, 0.6267]], "relaxed_in": "r²SCAN", "starting_structure": "a measured one from the Crystallography Open Database"}, "values": {"sites": {"Gd1": {"Vzz_1e21_V_per_m2": -2.38, "asymmetry": 0.68, "isotope": "155Gd", "quadrupole_coupling_size_MHz": 73.2, "highest_NQR_line_MHz": 39.3}, "Gd2": {"Vzz_1e21_V_per_m2": 6.05, "asymmetry": 0.95, "isotope": "155Gd", "quadrupole_coupling_size_MHz": 186, "highest_NQR_line_MHz": 106}, "Co": {"Vzz_1e21_V_per_m2": 4.55, "asymmetry": 0.94, "Vzz_axis": "along c", "isotope": "59Co", "quadrupole_coupling_size_MHz": 46.3, "highest_NQR_line_MHz": 8.97}, "Si1": {"Vzz_1e21_V_per_m2": 3.63, "asymmetry": 0.54}, "Si2": {"Vzz_1e21_V_per_m2": 3.31, "asymmetry": 0.59}}}, "ground_state": {"method": "r²SCAN", "program": "dft", "energy_above_hull_meV_per_atom": 33, "magnetic_order": "ferrimagnetic"}, "notes_on_the_results": {"notes": ["By Löwdin's projections, Co's d orbitals hold 7.87 electrons, and dxy + dx²−y² − (dxz + dyz)/2 − dz² is +0.11, with z along the axis of Vzz. These counts move charge from anions to cations, so they compare only between sites with like neighbours, and to about 0.03 electron. A positive imbalance makes Vzz more positive, but uneven p orbitals, which aren't counted, often outweigh it.", "At Gd1, Gd2, Si1 and Si2, a coarser mesh of k-points may change the gradient by up to a quarter, or by 0.04 × 10²¹ V/m² where it is small.", "Where the asymmetry is near 1, Vzz's sign and axis say little."]}, "run_times": {"this_property": ["r²SCAN single point with electric field gradients, 2 runs (10 atoms, spin-polarised): 1.9 min (1,080 k-points) and 5.5 min (2,160 k-points) on 16 vCPUs (AMD EPYC).", "r²SCAN single point (10 atoms, 576 k-points, spin-polarised): 71 s on 16 vCPUs (AMD EPYC).", "Together these used 2.3 vCPU-hours."]}}